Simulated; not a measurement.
{"formula": "Ba2Sr3In2", "space_group": "C2/m", "property": "relaxed structure and formation energy", "method": {"name": "r²SCAN", "program": "dft", "known_error": "On alloys and other crystals with few anions or none in our tests, it missed measured formation enthalpies by 0.05 eV per atom and volumes by 1.5% on average. Its competing phases and elements may have used any of our builds. Put on one zero, their energies agreed within 0.13 meV per atom in nine of ten, but about one magnetic run in fifty ended in another state."}, "notes": ["A learned potential took the relaxation's first steps, and DFT finished it. No distortion of lower symmetry was looked for, except any that an order of spins or orbitals brings, so the crystal may be unstable against one.", "The hull is built from a list of measured and predicted phases of these elements, in the same method. Most of those were relaxed by a learned potential and then loosely by DFT, which in a few left the potential's cell as it was.", "The states at the Fermi level are averaged over about 0.1 eV.", "A label such as Sr1 counts that element's sites, in the structure's order.", "The formation energy is relative to bcc Ba, fcc Sr (ferromagnetic in r²SCAN, unlike the real metal; the moments lower that metal by about 8 meV per Sr atom) and tetragonal In.", "Our list of phases has no other structure of this formula, so none was compared."], "caution": "Some of these results are doubtful; see the notes after them.", "values": {"formation_energy_eV_per_atom": -0.346, "energy_above_hull_meV_per_atom": 48, "cohesive_energy_eV_per_atom": 2.38, "band_gap_eV": 0.0, "states_at_fermi_level_per_eV_per_atom": 0.48, "unenhanced_sommerfeld_coefficient_mJ_per_K2_per_mol_of_atoms": 1.13, "density_g_per_cm3": 4.07, "volume_Å3_per_atom": 44.76, "magnetic_order": "ferrimagnetic", "kind_of_order_is_decided_in_this_method": true, "net_moment_μB_per_formula_unit": 0.04, "dimensions_of_bonding": 3, "is_polar": false, "nearest_neighbours_Å": {"Sr–In": 3.52, "Ba–In": 3.65}, "neighbours": {"Ba": "4 In (3 at 3.65 and 1 at 3.87 Å) and 6 Sr at 4.01 to 4.29 Å", "Sr1": "4 In at 3.76 Å, 2 Sr at 3.95 Å and 6 Ba (4 at 4.01 and 2 at 4.17 Å)", "Sr2": "3 In (1 at 3.52 and 2 at 3.65 Å), 4 Sr (2 at 3.86, 1 at 3.95 and 1 at 4.01 Å) and 3 Ba (1 at 4.11 and 2 at 4.29 Å)", "In": "5 Sr (1 at 3.52, 2 at 3.65 and 2 at 3.76 Å) and 4 Ba (3 at 3.65 and 1 at 3.87 Å)"}, "lowest_mixture_of_other_formulas": [{"formula": "Sr28In11", "space_group": "Imm2", "share_of_atoms": 0.597, "formation_energy_eV_per_atom": -0.388, "structure_is_from": "the Materials Project"}, {"formula": "Ba28In11", "space_group": "Imm2", "share_of_atoms": 0.386, "formation_energy_eV_per_atom": -0.395, "structure_is_by_analogy": true}, {"formula": "BaIn", "space_group": "Cmcm", "share_of_atoms": 0.017, "formation_energy_eV_per_atom": -0.579, "structure_is_from": "the Materials Project"}], "energy_above_that_mixture_meV_per_atom": 48}, "structure": {"cell": {"a": 11.877, "b": 5.665, "c": 9.868, "beta": 109.3}, "sites": [["Ba", "4i", 0.3693, 0, 0.1942], ["Sr", "2a", 0, 0, 0], ["Sr", "4i", 0.1363, 0, 0.4229], ["In", "4i", 0.3183, 0, 0.7858]], "relaxed_in": "r²SCAN", "before_relaxation": {"source": "a calculated one from the Alexandria database", "space_group": "C2/m", "cell": {"a": 12.294, "b": 5.607, "c": 9.715, "beta": 108.95}, "sites": [["Ba", "4i", 0.363, 0, 0.1983], ["Sr", "2a", 0, 0, 0], ["Sr", "4i", 0.136, 0, 0.4292], ["In", "4i", 0.3316, 0, 0.7883]]}}, "notes_on_the_results": {"notes": ["DFT often gives a metal weak moments that the real one lacks, so this one's may not be real."]}, "run_times": {"relaxation_and_ground_state": ["The learned potential PET-MAD, first guess at the structure, which DFT may not use (7 atoms): 12 s on 4 vCPUs (AMD EPYC).", "r²SCAN single point, 4 runs (7 atoms): from 10 s (98 k-points, light settings) to 26 s (98 k-points, spin-polarised, light settings) on 4 vCPUs (AMD EPYC), summing to 79 s.", "r²SCAN relaxation, 4 runs (7 atoms): from 18 s (144 k-points, 6 steps) to 94 s (324 k-points, spin-polarised, 6 steps) on 16 vCPUs (AMD EPYC), summing to 3.1 min.", "r²SCAN single point with band energies (7 atoms, 324 k-points, bands at 222 k-points, spin-polarised): 50 s on 16 vCPUs (AMD EPYC).", "Together these used 69 vCPU-minutes."]}}